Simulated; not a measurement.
{"formula": "Sr2Pb2DyCu3O8", "space_group": "P4/mmm", "property": "dielectric response", "method": {"name": "r²SCAN finite displacements for the vibrations and the Born charges, by forces and Berry phases, and PBEsol+U (U = 7 eV on Cu) perturbation theory for the electronic permittivity, at 0 K, in its magnetic order", "program": "our DFT code", "known_error": "In our tests on magnetic insulators, nearly all with a U, PBEsol's electronic permittivity on its own structures was typically 17% above the measured one (17 crystals, whose mean errors ran from 5 to 40%), and in CrN, where it stood in as it does here, both permittivities were about 35% above those of one measured film, but no tested crystal had 4f in the core."}, "notes": ["The indices and the reflectance, at normal incidence, hold well below the gap and above the vibrations, and the polarisability is by Clausius and Mossotti's relation. A single permittivity is a mean over directions, and the single index and the reflectance follow from the mean electronic permittivity. The principal indices are listed lowest first, and the birefringence is their spread.", "Tensors have x along a and y in the plane of a and b, and a Born tensor is that of the atom at its site's listed position, with a row for each direction of the field. An element's sites are numbered in the structure's order.", "The listed frequencies are harmonic, at Γ and transverse, with each degenerate set given once, and a negative one is imaginary. Stability away from Γ wasn't calculated.", "The values leave out spin–orbit coupling.", "The remaining notes are on the crystal's structure and ground state.", "Dy is calculated as trivalent, with its 4f electrons held in the core, so their moment and levels are left out. Its PAW file is pslibrary's, regenerated with an added f projector that was set by agreement with VASP.", "r²SCAN binds monovalent Cu in oxides too weakly against divalent Cu and the metal, by about 0.1 eV for each Cu atom in our test against measurement. So it makes Cu₂O unstable against CuO and Cu, though the real one is stable.", "The ground state's values with spin–orbit coupling are our DFT code's without it, plus the changes that VASP finds in r²SCAN, since our DFT code can't add it with our PAW files that hold 4f electrons in the core.", "r²SCAN can choose the wrong magnetic order, or give one to a crystal that really has none."], "caution": "Some of these results are doubtful; see the notes after them.", "values": {"static_permittivity": null, "electronic_permittivity": 7.27, "ionic_permittivity": null, "refractive_index": 2.7, "principal_refractive_indices": [2.514, 2.784, 2.784], "birefringence": 0.27, "reflectance_below_the_gap": 0.211, "electronic_polarisability_Å3_per_formula_unit": 36.8, "static_permittivity_tensor": null, "electronic_permittivity_tensor": [[7.75, 0, 0], [0, 7.75, 0], [0, 0, 6.32]], "born_charges_e": [{"site": "Sr", "mean": 2.63, "tensor": [[2.41, 0, 0], [0, 2.41, 0], [0, 0, 3.07]]}, {"site": "Pb", "mean": 3.02, "tensor": [[3.33, 0, 0], [0, 3.33, 0], [0, 0, 2.38]]}, {"site": "Dy", "mean": 4.17, "tensor": [[3.94, 0, 0], [0, 3.94, 0], [0, 0, 4.63]]}, {"site": "Cu1", "mean": 0.11, "tensor": [[-0.23, 0, 0], [0, -0.23, 0], [0, 0, 0.78]]}, {"site": "Cu2", "mean": 1.98, "tensor": [[2.32, 0, 0], [0, 2.32, 0], [0, 0, 1.32]]}, {"site": "O1", "mean": -2.62, "tensor": [[-3.22, 0, 0], [0, -3.22, 0], [0, 0, -1.43]]}, {"site": "O2", "mean": -2.43, "tensor": [[-1.73, 0, 0], [0, -1.73, 0], [0, 0, -3.82]]}, {"site": "O3", "mean": -2.36, "tensor": [[-2.93, 0, 0], [0, -2.03, 0], [0, 0, -2.12]]}], "infrared_active_frequencies_cm-1": [-56, 49, 91, 93, 147, 153, 155, 167, 192, 192, 307, 344, 493, 587, 644], "permittivity_that_each_adds": null, "other_optical_frequencies_cm-1": [-113, 35, 85, 92, 140, 144, 176, 178, 190, 331, 382, 434, 506, 566, 640], "highest_polar_longitudinal_frequency_cm-1": 670}, "structure": {"cell": {"a": 3.801, "c": 15.772}, "sites": [["Sr", "2g", 0, 0, 0.22], ["Pb", "2h", 0.5, 0.5, 0.3868], ["Dy", "1a", 0, 0, 0], ["Cu", "1b", 0, 0, 0.5], ["Cu", "2h", 0.5, 0.5, 0.1027], ["O", "2g", 0, 0, 0.3832], ["O", "2h", 0.5, 0.5, 0.2502], ["O", "4i", 0, 0.5, 0.0917]], "relaxed_in": "r²SCAN", "starting_structure": "a calculated one from the Materials Project"}, "ground_state": {"method": "r²SCAN", "program": "our DFT code", "energy_above_hull_meV_per_atom": 13, "magnetic_order_without_4f_moments": "antiferromagnetic"}, "notes_on_the_results": {"notes": ["Perturbation theory here doesn't take r²SCAN with spin, so the electronic permittivity is PBEsol+U's, on the same structure. HSE06 gave no electronic permittivity. The response to a field didn't converge with the k-points of our usual mesh, and no finer one was run. So PBEsol stood in for HSE06, with a U of 7 eV on Cu. In our tests PBEsol+U's value was 8 to 34% above HSE06's in seven magnets, and 81% in one with a narrow gap, so it doesn't compare well with another crystal's in HSE06.", "The static permittivity is too unsure to count as a result. A vibration at Γ is imaginary, at 113i cm⁻¹, so in r²SCAN the crystal would distort, unless zero-point motion or heat holds it. The ions' response holds only at a minimum. Moving the atoms along the vibration at 113i cm⁻¹ would lower the space group to C2/m or P2/m, or further, depending on how its components are combined. From the electrons and the real vibrations alone, the static permittivity would be 22.1 in the plane of a and b and 15.6 along c, with a mean of 19.9. That leaves out a polar vibration that came out imaginary or at zero, so a real crystal's value may be far higher for a field along that vibration's dipole.", "The lowest optical vibration's kinetic energy is 87% O and 12% Pb, and the highest one's 86% O and 14% Cu.", "By site, the lowest vibration's kinetic energy is 86% O1 and 12% Pb.", "With so narrow a gap the electronic permittivity can be far off.", "Whether it has a gap depends on its magnetic state, since it is a metal in at least one other that was tried.", "The structure's symmetry forbids piezoelectricity.", "For comparison, the crystal was relaxed again and calculated wholly in PBEsol, with a U of 7 eV on Cu. Its volume there is 0.7% smaller. Its gap on the k-mesh is then 0.62 eV. That gives a mean electronic permittivity of 7.13 and no firm static one, with the lowest vibration at 119i cm⁻¹. That relaxation, and any run in PBEsol with phonons or Berry phases, count in this record's times, but not in its values.", "The remaining notes are on the crystal's structure and ground state.", "The ground state's band edges weren't searched for again with spin–orbit coupling, so its gap with that may be too wide.", "Without a U, the gap in r²SCAN of a compound with moments on an open d shell can be several times too narrow."]}, "run_times": {"this_property": ["Our DFT code, r²SCAN finite-difference Γ-point phonons with their ground state (32 atoms, 100 k-points, spin-polarised): 59 min on 16 vCPUs (Intel Xeon).", "Our DFT code, r²SCAN single point with Berry-phase polarisation, 23 runs (32 atoms, 147 k-points, spin-polarised): 20 s to 3.1 min each on 16 vCPUs, summing to 30 min.", "Our DFT code, HSE06 single point (32 atoms, 16 k-points, spin-polarised): 7.3 min on 16 vCPUs (AMD EPYC).", "Our DFT code, HSE06 DFPT permittivity and Born charges with their ground state (32 atoms, 16 k-points, spin-polarised): 35 min on 32 vCPUs (AMD EPYC).", "Our DFT code, PBEsol+U single point, 2 runs (32 atoms, 18 k-points, spin-polarised): 65 to 78 s each on 4 vCPUs (AMD EPYC).", "Our DFT code, PBEsol+U single point, 3 runs (32 atoms, spin-polarised): from 53 s (100 k-points) to 64 s (128 k-points) on 16 vCPUs, summing to 2.9 min.", "Our DFT code, PBEsol+U search for the lowest filling of the orbitals (32 atoms, 9 k-points, spin-polarised, light settings): 32 s on 4 vCPUs (AMD EPYC).", "Our DFT code, PBEsol+U single point with band energies, 4 runs (32 atoms, 100 k-points, spin-polarised): from 51 s (bands at 3 k-points) to 90 s (bands at 41 k-points) on 16 vCPUs, summing to 4.2 min.", "Our DFT code, PBEsol+U DFPT permittivity and Born charges with their ground state (32 atoms, 100 k-points, 1,176-point k-mesh for the field's response in a reduced basis, spin-polarised): 22 min on 32 vCPUs (Intel Xeon).", "Our DFT code, PBEsol+U relaxation (32 atoms, 50 k-points, spin-polarised, 9 steps): 3.3 min on 16 vCPUs (AMD EPYC).", "Our DFT code, PBEsol+U DFPT Γ-point phonons, permittivity and Born charges with their ground state (32 atoms, 100 k-points, 576-point k-mesh for the field's response in a reduced basis, spin-polarised): 64 min on 32 vCPUs (AMD EPYC).", "Together these used 93 vCPU-hours."]}}